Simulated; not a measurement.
{"formula": "NaSmSe2", "space_group": "R-3m", "property": "dielectric response", "method": {"name": "r²SCAN perturbation theory for the field, and r²SCAN+rVV10 finite displacements for the vibrations, at 0 K", "program": "our DFT code", "known_error": "In our tests against measurements, in r²SCAN, electronic permittivities of main-group and closed-shell compounds were typically 4% too high (65 crystals), and static ones under 20 were 4% off (85, mostly measured at room temperature), but no tested crystal had 4f in the core without being an oxide."}, "notes": ["The indices and the reflectance, at normal incidence, hold well below the gap and above the vibrations, and the polarisability is by Clausius and Mossotti's relation. A single permittivity is a mean over directions, and the single index and the reflectance follow from the mean electronic permittivity. The principal indices are listed lowest first, and the birefringence is their spread.", "Tensors have x along a and y in the plane of a and b, and a Born tensor is that of the atom at its site's listed position, with a row for each direction of the field.", "The listed frequencies are harmonic, at Γ and transverse, with each degenerate set given once. Stability away from Γ wasn't calculated.", "The remaining notes are on the crystal's structure and ground state.", "Sm is calculated as trivalent, with its 4f electrons held in the core, so their moment and levels are left out. Its PAW file is pslibrary's, regenerated with an added f projector that was set by agreement with VASP.", "Sm's empty 4f level may really lie below the conduction band, and narrow the gap.", "The gap in r²SCAN+rVV10 is usually too narrow, unless a real 4f level lies inside it."], "structure": {"cell": {"a": 4.191, "c": 20.617}, "sites": [["Na", "3a", 0, 0, 0], ["Sm", "3b", 0, 0, 0.5], ["Se", "6c", 0, 0, 0.2458]], "relaxed_in": "r²SCAN+rVV10", "starting_structure": "a calculated one from the Materials Project"}, "values": {"static_permittivity": 13.8, "electronic_permittivity": 5.6, "ionic_permittivity": 8.17, "refractive_index": 2.37, "principal_refractive_indices": [2.157, 2.466, 2.466], "birefringence": 0.309, "reflectance_below_the_gap": 0.165, "electronic_polarisability_Å3_per_formula_unit": 15.1, "static_permittivity_tensor": [[16.1, 0, 0], [0, 16.1, 0], [0, 0, 9.2]], "electronic_permittivity_tensor": [[6.08, 0, 0], [0, 6.08, 0], [0, 0, 4.65]], "born_charges_e": [{"site": "Na", "mean": 1.27, "tensor": [[1.09, 0, 0], [0, 1.09, 0], [0, 0, 1.64]]}, {"site": "Sm", "mean": 3.65, "tensor": [[4.43, 0, 0], [0, 4.43, 0], [0, 0, 2.09]]}, {"site": "Se", "mean": -2.46, "tensor": [[-2.76, 0, 0], [0, -2.76, 0], [0, 0, -1.86]]}], "infrared_active_frequencies_cm-1": [111, 144, 156, 190], "permittivity_that_each_adds": [2.35, 4.31, 1.52, 0.0], "other_optical_frequencies_cm-1": [132, 164], "highest_polar_longitudinal_frequency_cm-1": 219}, "ground_state": {"method": "r²SCAN+rVV10", "program": "our DFT code", "energy_above_hull_meV_per_atom": 0, "magnetic_order_without_4f_moments": "none"}, "notes_on_the_results": {"notes": ["Of the 8.17 that the ions add to the mean permittivity, 4.31 comes from the vibration at 144 cm⁻¹ (kinetic energy 58% Na and 33% Se), 2.35 from that at 111 cm⁻¹ (46% Sm, 35% Na and 19% Se) and 1.52 from that at 156 cm⁻¹ (49% Na, 38% Se and 13% Sm). The polar vibrations' mean frequency, weighted by what each adds and taken over inverse squares, is 133 cm⁻¹.", "The lowest optical vibration's kinetic energy is 46% Sm, 35% Na and 19% Se, and the highest one's 45% Na, 41% Sm and 14% Se.", "The structure's symmetry forbids piezoelectricity.", "The remaining notes are on the crystal's structure and ground state.", "An estimate puts this formula's other structure higher. It rests on a stored DFT result in VASP's r²SCAN+rVV10, shifted by a fit to the scale of our DFT code's r²SCAN+rVV10. Only the shift depends on a structure that a learned potential relaxed."]}, "run_times": {"this_property": ["Our DFT code, r²SCAN+rVV10 finite-difference Γ-point phonons with their ground state (4 atoms, 196 k-points): 1.9 min on 16 vCPUs (AMD EPYC).", "Our DFT code, r²SCAN DFPT permittivity and Born charges with their ground state (4 atoms, 196 k-points, 256-point k-mesh for the field's response in a reduced basis, 1,944-point k-mesh for the sum of the electric susceptibility): 3.4 min on 4 vCPUs (AMD EPYC).", "Together these used 44 vCPU-minutes."]}}